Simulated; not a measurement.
{"formula": "V3Mn2", "space_group": "P4/mmm", "property": "Bader charges", "method": {"name": "r²SCAN, with Bader's analysis of the density", "program": "our DFT code", "known_error": "In our tests on over 100 crystals, our DFT code's and VASP's mean charges of an element differed by 0.01 e in the median, and by about 0.3 e at most, in perchlorates, where our DFT code's match a calculation with all the electrons."}, "notes": ["Sites are numbered by element in the order of the structure's list, and are given only where an element's atoms differ by 0.05 e or more.", "A Bader charge is not an oxidation state: in a salt it's usually smaller, and in an alloy it also counts how the atoms share the space.", "Our own script averages the atoms' charges, and gives any maximum of the density on a bond between two like atoms of a non-metal or metalloid to those atoms.", "Electrons between the atoms, as in an electride, count as an atom's unless the density has a maximum there.", "The remaining notes are on the crystal's structure and ground state.", "r²SCAN can give a metal moments that are too large, or that the real one lacks, and can choose the wrong order.", "r²SCAN's large moments on V made several metals' volumes over 5% too large in our tests."], "caution": "The crystal's structure or ground state is in some doubt; see the notes after the results.", "values": {"mean_charges_e": {"V": 0.43, "Mn": -0.65}, "charges_of_unlike_sites_e": {"V1": 0.62, "V2": 0.07, "V3": 0.62, "V4": 0.33}, "mean_basin_volumes_Å3": {"V": 11.9, "Mn": 14.7}}, "structure": {"cell": {"a": 2.956, "c": 14.862}, "sites": [["V", "1a", 0, 0, 0], ["V", "1d", 0.5, 0.5, 0.5], ["V", "2g", 0, 0, 0.1997], ["V", "2g", 0, 0, 0.3979], ["Mn", "2h", 0.5, 0.5, 0.0995], ["Mn", "2h", 0.5, 0.5, 0.2978]], "relaxed_in": "r²SCAN", "starting_structure": "a calculated one from the Alexandria database"}, "ground_state": {"method": "r²SCAN", "program": "our DFT code", "energy_above_hull_meV_per_atom": 8, "magnetic_order": "ferrimagnetic"}, "notes_on_the_results": {"notes": ["The remaining notes are on the crystal's structure and ground state.", "Learned potentials relaxed some other structures of this formula and put them higher, and DFT didn't calculate them, so one may still be lower."]}, "run_times": {"this_property": ["Our DFT code, r²SCAN single point with Bader charges (10 atoms, 676 k-points, spin-polarised): 94 s on 4 vCPUs (AMD EPYC)."]}}